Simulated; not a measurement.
{"formula": "Na2P2S6", "space_group": "P2_1/m", "property": "infrared spectrum", "method": {"name": "r²SCAN, from the harmonic vibrations at Γ and the Born charges", "program": "dft", "known_error": "In our tests of r²SCAN on 200 measured infrared and Raman lines of 41 crystals, half of the frequencies were within 1.6% and nine in ten within 7%, soft ones worst, but no intensity was compared with a measurement."}, "notes": ["By symmetry, the optical modes are 18Ag + 12Bg, seen in Raman spectra alone; and 11Au + 16Bu, seen in infrared spectra alone.", "Only a few kinds of bond are examined in naming a mode's motion, so it may also stretch others.", "The lines are at their harmonic, transverse frequencies. Stability away from Γ wasn't calculated. Intensities are areas, averaged over directions and for a mole of the formula as it's written. A relative one has the largest as 100, and is null where symmetry forbids the line. Brackets give the direction of the field that is absorbed. Only the main shares of the kinetic energy are given.", "The remaining notes are on the crystal's structure and ground state.", "The gap in r²SCAN is typically 20 to 30% too narrow, by our tests."], "structure": {"cell": {"a": 6.742, "b": 7.89, "c": 9.062, "beta": 91.44}, "sites": [["Na", "4f", 0.1949, 0.0155, 0.3011], ["P", "2e", 0.7155, 0.25, 0.3754], ["P", "2e", 0.8344, 0.25, 0.0688], ["S", "2e", 0.1277, 0.25, 0.0571], ["S", "2e", 0.4578, 0.25, 0.4754], ["S", "2e", 0.6695, 0.25, 0.8871], ["S", "2e", 0.9554, 0.25, 0.5095], ["S", "4f", 0.2639, 0.5529, 0.7836]], "relaxed_in": "r²SCAN", "starting_structure": "a calculated one from the Materials Project"}, "values": {"infrared_active_lines": 27, "strongest_line_cm-1": 526, "its_intensity_km_per_mol": 1036, "total_intensity_km_per_mol": 2892, "highest_polar_longitudinal_frequency_cm-1": 693, "lines": [{"frequency_cm-1": 38, "symmetry": "Ag", "relative_intensity": null, "raman_active": true, "kinetic_energy": "S 60%, Na 20%, P 19%", "motion": "shifts P₂S₆ groups"}, {"frequency_cm-1": 41, "symmetry": "Au (∥ b)", "relative_intensity": 0, "raman_active": false, "kinetic_energy": "S 70%, Na 24%", "motion": "turns P₂S₆ groups"}, {"frequency_cm-1": 45, "symmetry": "Ag", "relative_intensity": null, "raman_active": true, "kinetic_energy": "S 68%, P 17%, Na 15%", "motion": "shifts P₂S₆ groups"}, {"frequency_cm-1": 55, "symmetry": "Au (∥ b)", "relative_intensity": 0, "raman_active": false, "kinetic_energy": "S 63%, Na 36%", "motion": "turns P₂S₆ groups"}, {"frequency_cm-1": 63, "symmetry": "Ag", "relative_intensity": null, "raman_active": true, "kinetic_energy": "S 86%", "motion": "bends P₂S₆ groups"}, {"frequency_cm-1": 63, "symmetry": "Bg", "relative_intensity": null, "raman_active": true, "kinetic_energy": "S 59%, Na 33%"}, {"frequency_cm-1": 64, "symmetry": "Bu (⊥ b)", "relative_intensity": 0, "raman_active": false, "kinetic_energy": "S 74%, Na 17%", "motion": "turns P₂S₆ groups"}, {"frequency_cm-1": 73, "symmetry": "Bg", "relative_intensity": null, "raman_active": true, "kinetic_energy": "S 56%, Na 36%"}, {"frequency_cm-1": 82, "symmetry": "Bg", "relative_intensity": null, "raman_active": true, "kinetic_energy": "S 57%, Na 26%, P 17%"}, {"frequency_cm-1": 84, "symmetry": "Bu (⊥ b)", "relative_intensity": 2, "raman_active": false, "kinetic_energy": "S 75%, Na 20%"}, {"frequency_cm-1": 91, "symmetry": "Ag", "relative_intensity": null, "raman_active": true, "kinetic_energy": "S 84%, P 15%", "motion": "turns P₂S₆ groups"}, {"frequency_cm-1": 93, "symmetry": "Bg", "relative_intensity": null, "raman_active": true, "kinetic_energy": "Na 52%, S 42%"}, {"frequency_cm-1": 104, "symmetry": "Au (∥ b)", "relative_intensity": 0, "raman_active": false, "kinetic_energy": "Na 66%, S 27%"}, {"frequency_cm-1": 105, "symmetry": "Ag", "relative_intensity": null, "raman_active": true, "kinetic_energy": "Na 74%, S 20%"}, {"frequency_cm-1": 108, "symmetry": "Bu (⊥ b)", "relative_intensity": 12, "raman_active": false, "kinetic_energy": "Na 56%, S 43%"}, {"frequency_cm-1": 111, "symmetry": "Bg", "relative_intensity": null, "raman_active": true, "kinetic_energy": "S 56%, Na 40%"}, {"frequency_cm-1": 117, "symmetry": "Au (∥ b)", "relative_intensity": 2, "raman_active": false, "kinetic_energy": "Na 54%, S 41%"}, {"frequency_cm-1": 134, "symmetry": "Au (∥ b)", "relative_intensity": 1, "raman_active": false, "kinetic_energy": "S 94%", "motion": "bends P₂S₆ groups"}, {"frequency_cm-1": 137, "symmetry": "Ag", "relative_intensity": null, "raman_active": true, "kinetic_energy": "Na 69%, S 28%"}, {"frequency_cm-1": 138, "symmetry": "Bu (⊥ b)", "relative_intensity": 9, "raman_active": false, "kinetic_energy": "Na 78%, S 15%"}, {"frequency_cm-1": 144, "symmetry": "Bg", "relative_intensity": null, "raman_active": true, "kinetic_energy": "Na 64%, S 30%"}, {"frequency_cm-1": 149, "symmetry": "Au (∥ b)", "relative_intensity": 6, "raman_active": false, "kinetic_energy": "Na 71%, S 24%"}, {"frequency_cm-1": 155, "symmetry": "Ag", "relative_intensity": null, "raman_active": true, "kinetic_energy": "Na 75%, S 24%"}, {"frequency_cm-1": 172, "symmetry": "Bu (⊥ b)", "relative_intensity": 2, "raman_active": false, "kinetic_energy": "Na 64%, S 24%"}, {"frequency_cm-1": 174, "symmetry": "Bg", "relative_intensity": null, "raman_active": true, "kinetic_energy": "S 80%, Na 19%", "motion": "bends P₂S₆ groups"}, {"frequency_cm-1": 180, "symmetry": "Bg", "relative_intensity": null, "raman_active": true, "kinetic_energy": "S 72%, Na 28%", "motion": "bends P₂S₆ groups"}, {"frequency_cm-1": 184, "symmetry": "Au (∥ b)", "relative_intensity": 1, "raman_active": false, "kinetic_energy": "S 79%, Na 21%", "motion": "bends P₂S₆ groups"}, {"frequency_cm-1": 186, "symmetry": "Bu (⊥ b)", "relative_intensity": 0, "raman_active": false, "kinetic_energy": "S 87%", "motion": "bends P₂S₆ groups"}, {"frequency_cm-1": 189, "symmetry": "Ag", "relative_intensity": null, "raman_active": true, "kinetic_energy": "S 72%", "motion": "bends P₂S₆ groups"}, {"frequency_cm-1": 213, "symmetry": "Ag", "relative_intensity": null, "raman_active": true, "kinetic_energy": "S 69%, Na 16%", "motion": "bends P₂S₆ groups"}, {"frequency_cm-1": 216, "symmetry": "Bu (⊥ b)", "relative_intensity": 0, "raman_active": false, "kinetic_energy": "S 61%, Na 26%", "motion": "bends P₂S₆ groups"}, {"frequency_cm-1": 220, "symmetry": "Au (∥ b)", "relative_intensity": 5, "raman_active": false, "kinetic_energy": "S 87%", "motion": "bends P₂S₆ groups"}, {"frequency_cm-1": 221, "symmetry": "Bg", "relative_intensity": null, "raman_active": true, "kinetic_energy": "S 93%", "motion": "bends P₂S₆ groups"}, {"frequency_cm-1": 241, "symmetry": "Ag", "relative_intensity": null, "raman_active": true, "kinetic_energy": "S 89%", "motion": "bends P₂S₆ groups"}, {"frequency_cm-1": 242, "symmetry": "Bu (⊥ b)", "relative_intensity": 7, "raman_active": false, "kinetic_energy": "S 87%", "motion": "bends P₂S₆ groups"}, {"frequency_cm-1": 254, "symmetry": "Au (∥ b)", "relative_intensity": 0, "raman_active": false, "kinetic_energy": "S 70%, P 30%", "motion": "bends P₂S₆ groups"}, {"frequency_cm-1": 259, "symmetry": "Ag", "relative_intensity": null, "raman_active": true, "kinetic_energy": "S 87%", "motion": "bends P₂S₆ groups"}, {"frequency_cm-1": 259, "symmetry": "Bg", "relative_intensity": null, "raman_active": true, "kinetic_energy": "S 73%, P 26%", "motion": "bends P₂S₆ groups"}, {"frequency_cm-1": 260, "symmetry": "Bu (⊥ b)", "relative_intensity": 1, "raman_active": false, "kinetic_energy": "S 88%", "motion": "bends P₂S₆ groups"}, {"frequency_cm-1": 306, "symmetry": "Ag", "relative_intensity": null, "raman_active": true, "kinetic_energy": "S 72%, P 27%", "motion": "bends P₂S₆ groups"}, {"frequency_cm-1": 309, "symmetry": "Bu (⊥ b)", "relative_intensity": 0, "raman_active": false, "kinetic_energy": "S 72%, P 26%", "motion": "bends P₂S₆ groups"}, {"frequency_cm-1": 344, "symmetry": "Bg", "relative_intensity": null, "raman_active": true, "kinetic_energy": "P 57%, S 43%", "motion": "stretches P–S antisymmetrically"}, {"frequency_cm-1": 345, "symmetry": "Au (∥ b)", "relative_intensity": 1, "raman_active": false, "kinetic_energy": "P 55%, S 45%", "motion": "stretches P–S antisymmetrically"}, {"frequency_cm-1": 380, "symmetry": "Bu (⊥ b)", "relative_intensity": 23, "raman_active": false, "kinetic_energy": "S 82%, P 18%", "motion": "stretches P–S"}, {"frequency_cm-1": 386, "symmetry": "Ag", "relative_intensity": null, "raman_active": true, "kinetic_energy": "S 84%", "motion": "stretches P–S"}, {"frequency_cm-1": 417, "symmetry": "Ag", "relative_intensity": null, "raman_active": true, "kinetic_energy": "S 98%", "motion": "stretches P–S symmetrically"}, {"frequency_cm-1": 417, "symmetry": "Bu (⊥ b)", "relative_intensity": 0, "raman_active": false, "kinetic_energy": "S 98%", "motion": "stretches P–S symmetrically"}, {"frequency_cm-1": 525, "symmetry": "Bg", "relative_intensity": null, "raman_active": true, "kinetic_energy": "P 61%, S 39%", "motion": "stretches P–S"}, {"frequency_cm-1": 526, "symmetry": "Bu (⊥ b)", "relative_intensity": 100, "raman_active": false, "kinetic_energy": "S 54%, P 46%", "motion": "stretches P–S"}, {"frequency_cm-1": 533, "symmetry": "Au (∥ b)", "relative_intensity": 7, "raman_active": false, "kinetic_energy": "P 63%, S 37%", "motion": "stretches P–S"}, {"frequency_cm-1": 546, "symmetry": "Ag", "relative_intensity": null, "raman_active": true, "kinetic_energy": "P 50%, S 49%", "motion": "stretches P–S"}, {"frequency_cm-1": 597, "symmetry": "Ag", "relative_intensity": null, "raman_active": true, "kinetic_energy": "P 62%, S 38%", "motion": "stretches P–S symmetrically"}, {"frequency_cm-1": 605, "symmetry": "Bu (⊥ b)", "relative_intensity": 31, "raman_active": false, "kinetic_energy": "P 61%, S 38%", "motion": "stretches P–S"}, {"frequency_cm-1": 630, "symmetry": "Bu (⊥ b)", "relative_intensity": 32, "raman_active": false, "kinetic_energy": "P 63%, S 37%", "motion": "stretches P–S"}, {"frequency_cm-1": 642, "symmetry": "Ag", "relative_intensity": null, "raman_active": true, "kinetic_energy": "P 64%, S 36%", "motion": "stretches P–S antisymmetrically"}, {"frequency_cm-1": 657, "symmetry": "Ag", "relative_intensity": null, "raman_active": true, "kinetic_energy": "P 63%, S 37%", "motion": "stretches P–S antisymmetrically"}, {"frequency_cm-1": 672, "symmetry": "Bu (⊥ b)", "relative_intensity": 36, "raman_active": false, "kinetic_energy": "P 63%, S 37%", "motion": "stretches P–S antisymmetrically"}]}, "ground_state": {"method": "r²SCAN", "program": "dft", "energy_above_hull_meV_per_atom": 0, "magnetic_order": "none"}, "notes_on_the_results": {"notes": ["The Born charges, as means over directions and each element's atoms, are 1.16 for Na, 2.48 for P and −1.22 for S. A line's dipole needn't follow from the mean Born charges, since their principal values run from 0.69 to 3.78 for P and from −2.56 to −0.41 for S."]}, "run_times": {"this_property": ["r²SCAN DFPT Γ-point phonons, permittivity and Born charges with their ground state (20 atoms, 36 k-points, further k-points of its own for the field's response): 55 s on 16 vCPUs (AMD EPYC)."]}}